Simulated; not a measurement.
{"formula": "Ce2N2Se", "space_group": "P-3m1", "property": "effective masses", "method": {"name": "r²SCAN without spin–orbit coupling or phonons, as the bare bands' conductivity masses, averaged over each edge's carriers at 300 K", "program": "The DFT code and BoltzTraP2 26.3.1"}, "notes": ["A carrier's mass is the harmonic mean over directions.", "The distance to the next band is the least at one k-point, among the states within 0.1 eV of the edge.", "A density-of-states mass gives the effective density of states at 300 K, and can lie under the conductivity mass where a band isn't parabolic.", "The remaining notes are on the crystal's structure and ground state.", "The gap in r²SCAN is typically 20 to 30% too narrow, by our tests."], "caution": "Some of these results are doubtful; see the notes after them.", "values": {"electron_mass_mₑ": 4.9, "electron_masses_by_direction_mₑ": {"in the ab plane": 5.7, "along c": 3.9}, "electron_density_of_states_mass_mₑ": 4.0, "effective_density_of_conduction_states_at_300_K_per_cm3": 2e+20, "conduction_bottom_at": "Γ", "distance_to_the_next_conduction_band_eV": 0.19, "hole_mass_mₑ": 1.5, "hole_masses_by_direction_mₑ": {"in the ab plane": 0.99, "along c": 28}, "hole_density_of_states_mass_mₑ": 4.4, "effective_density_of_valence_states_at_300_K_per_cm3": 2.3e+20, "valence_top_at": "K", "distance_to_the_next_valence_band_eV": 0.25}, "structure": {"cell": {"a": 3.929, "c": 6.984}, "sites": [["Ce", "2d", "1/3", "2/3", 0.2972], ["N", "2d", "1/3", "2/3", 0.6239], ["Se", "1a", 0, 0, 0]], "relaxed_in": "r²SCAN", "starting_structure": "a calculated one from the Materials Project"}, "ground_state": {"method": "r²SCAN", "program": "dft", "energy_above_hull_meV_per_atom": 0, "magnetic_order": "none"}, "notes_on_the_results": {"notes": ["HSE06 puts the valence top at Γ, so the holes' masses may differ from these.", "The gap of these bands, 1.10 eV, is well under HSE06's with spin–orbit coupling, 1.87, so their edges may be other states than the real ones, or have other shapes.", "The conduction band may be cerium's 4f, which r²SCAN misplaces."], "on_the_method": {"known_error": "We have no test on bands as narrow as its electrons', whose masses depend strongly on the functional, and whose real carriers often hop as small polarons."}}, "run_times": {"this_property": ["r²SCAN single point with band energies, 5 runs (5 atoms, 144 k-points): from 7 s (bands at 76 k-points) to 26 s (bands at 320 k-points) on 4 vCPUs, summing to 84 s.", "BoltzTraP2, band interpolation and Boltzmann transport (5 atoms, 11 bands, 488 irreducible k-points): 15 s on 4 vCPUs (AMD EPYC).", "Together these used 6.6 vCPU-minutes."]}}